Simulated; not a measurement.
{"title": "First ligand exchange, on hydroxylated α-Al₂O₃(0001), with 15.3 bridging OH per nm²: Ti(OEt)₄ monomer binds at O–H and loses OEt as EtOH", "sort": "first ligand exchange", "process": "Steps of this sort occur in a precursor's half-cycle of atomic layer deposition. These molecules and this surface are one of many combinations that were calculated for comparison, and need not be a working process.", "equation": "O–H* + Ti(OEt)₄ → O–Ti(OEt)₃* + EtOH", "notation": "A star marks what is bound to the surface. OEt is ethoxo. Ti(OEt)₄ arrives as a monomer. Such compounds can form dimers or chains, and the energies leave out what it takes to part those.", "surface": "hydroxylated α-Al₂O₃(0001), with 15.3 bridging OH per nm²", "molecules": ["Ti(OEt)₄, tetraethoxotitanium", "EtOH, ethanol"], "series": [{"series": "on several surfaces: Ti(OEt)₄ monomer binds at X–H and loses OEt as EtOH", "what_changes": "the surface", "here": "hydroxylated α-Al₂O₃(0001), with 15.3 bridging OH per nm²"}, {"series": "on hydroxylated α-Al₂O₃(0001), with 15.3 bridging OH per nm²: M(OEt)₄ binds at O–H and loses OEt as EtOH", "what_changes": "the central atom M", "here": "Ti (monomer)"}, {"series": "on hydroxylated α-Al₂O₃(0001), with 15.3 bridging OH per nm²: TiL₄ binds at O–H and loses L as HL", "what_changes": "the ligand L", "here": "OEt (monomer)"}], "method": {"slab": "The slab was cut from the bulk crystal, with 4 Al–O₃–Al layers, of which the lowest is held. Each outer Al was replaced by three H. Its back is bare and relaxed. The cell has r²SCAN+rVV10's own lattice constants. For this record DFT relaxed all but the 35 held atoms of the slab's 154 (Al₄₉H₂₁O₈₄), in a periodic cell of 12.58 by 12.58 Å at 120° (1.37 nm²) that is 27.5 Å high. Any DFT that went into making the slab beforehand, as for its lattice constants, was done in our DFT code, another plane-wave PAW code.", "dft": "Plane-wave PAW DFT in VASP 6.6.1, with a cutoff of 500 eV, the Γ point alone, Gaussian smearing of 0.01 eV and a dipole correction. Each gas is one molecule in a box, at the same cutoff. The PAW datasets are VASP's Al, C_GW_new, H_GW, O_GW_new and Ti_sv_GW, whose projectors are applied in real space on slabs. Structures were converged on r²SCAN+rVV10's own forces, to 0.03 eV/Å unless a doubt says otherwise, by our optimiser, in which a learned potential only chooses the next point. Each energy is then a single point from a fresh start, with its total moment held at a whole number. Where a closed shell on a slab had orbitals that polarise easily, or a narrow gap, a start with opposed moments was tried too, and a triplet if that won, if the gap was narrow or, in r²SCAN+rVV10, if one atom had filled and empty levels close together. A molecule with a small gap was tried at other total moments. Other methods began from r²SCAN+rVV10's moments, and on a slab kept an open shell's total. The lowest state is given, and that search can miss a lower one. The values in HSE06-D3(BJ), rev-vdW-DF2 and RPBE are such single points on r²SCAN+rVV10's structures, and not those methods' own minima or saddles. RPBE has no dispersion term, so can put a state that dispersion binds, as it does a large adsorbed molecule, far too high. Short launches in RPBE start each run, seed its spins, and print the charges of r²SCAN+rVV10's orbitals, which they then hold still. Their energies and forces, of which VASP can warn, aren't used.", "search": "Paths were searched with the potential PET-MAD (PET-MAD-S 1.6, learned from r²SCAN without spin), with D3(BJ) added. From 28 choices of reacting atoms it relaxed 224 poses with the bonds half made, tried to climb from 33 of them to saddles, and drove the bonds from 20 other starts, and found 25 paths, repeats included. The choices were of these sorts: at an OH bonded to two Al, with that group's own hydrogen; at an OH bonded to two Al, with the proton of a neighbour, an OH bonded to two Al; at an OH bonded to two Al, with that group's own hydrogen, from a start that also touches an OH bonded to two Al. A second learned potential made 192 further searches for saddles and relaxed 200 poses of the adsorbed gas. The path that is given began as the second potential's proposal. 9 of the lowest paths were then tried in DFT. The record gives one that runs downhill from the gas if there is one, and otherwise the lowest, preferring those without side reactions. Each saddle has a negative curvature in DFT, and was followed down on both sides. A lower path, or another reaction altogether, may exist. Any barrier between the gas and the path's start wasn't searched for in DFT.", "zero_point_terms": "They are harmonic, from the vibrations of 16 atoms at and around the reacting bonds, with all the others held. Each is for r²SCAN+rVV10's own states, and needn't suit a method whose value is between others. None is given for a value whose free molecule isn't wholly among those atoms. DFT's are from central differences of 0.03 Å, which soften the turning of an X–H, so that a free H₂'s or HF's reads up to about 200i cm⁻¹. "}, "known_errors": ["This sort of step missed our check against measurements. Against 4 measured apparent activation energies, of silanes with silica's OH and of water with Al–CH₃, with zero-point terms added, r²SCAN+rVV10 was off by 0.27 eV on average (31% of their mean size), and too low in 2. On the same structures the error was 0.26 eV (30%) in HSE06-D3(BJ), 0.28 eV (33%) in rev-vdW-DF2, 0.48 eV (56%) in RPBE. Of 5 differences over 0.3 eV between those cases, r²SCAN+rVV10 had the right sign in 3, and was off by 0.45 eV (55%) on average. One reference was measured in supercritical CO₂, and one is our slope through two measured rates. No barrier of a metal precursor, or on a nitride, was checked. As a rough test of energies, one molecule's ligand exchanges in r²SCAN+rVV10 released this share of a whole cycle's measured heat, which includes the film's condensation: 72% for Al₂O₃. These checks, and any counts of repeated searches, are from calculations in our DFT code, another code. On our DFT code's structures for 81 cases, VASP's barriers and energies differed from that code's by a mean 0.016 eV in r²SCAN+rVV10 (1.4% of their mean size), by 0.009 eV or less in HSE06-D3(BJ) and RPBE (under 1%), and by 0.031 eV in rev-vdW-DF2 (3%). In the 38 quickest of 64 cases that were repeated whole, r²SCAN+rVV10's values differed by a median 0.013 eV (1%). But three of those searches ended with another path or site, and had values up to fourfold, or 1.5 eV, apart.", "In 97 random steps of this kind, searched with one potential, a second search with twice the tries found a path more than 0.1 eV lower, or one with no barrier, in 16, where barriers averaged 0.9 eV. Three slower ones hadn't ended, and neither search can find a mechanism that wasn't among its routes.", "In our DFT code, a finer k-mesh moved barriers and reaction energies by under 0.01 eV on average (under 1%), and by 0.17 eV at most.", "Energies are electronic ones, extrapolated to no smearing, with no zero-point, thermal or entropy terms and no spin–orbit coupling. They hold for this slab and coverage, and the slab's size wasn't varied for this case."], "reacting_bonds": {"site_and_mechanism": "at an OH bonded to two Al, with the proton of a neighbour, an OH bonded to two Al", "bonds_to_form": ["H144–O166", "Ti155–O128"], "bonds_to_break": ["O124–H144"], "pairs_that_the_search_drew_together": ["H151–O124"], "bonds_free_to_break_or_stay": ["Ti155–O166", "O128–H151"]}, "outcome": "One saddle was found on the path. The path's largest rise is from the path's end to the products apart.", "values": [{"quantity": "barrier", "definition": "The energy of the saddle less that of the adsorbed complex. The path itself starts 0.12 eV above the latter, and no barrier between those two was calculated.", "eV": {"r²SCAN+rVV10": 0.42, "HSE06-D3(BJ)": 0.48, "rev-vdW-DF2": 0.36, "RPBE": 0.79}, "agreement": "The slab's 3 methods with dispersion span 0.12 eV, or 29% of r²SCAN+rVV10's value.", "zero_point_term_to_add_eV": {"r²SCAN+rVV10": -0.13}}, {"quantity": "saddle's energy from the gas", "definition": "The energy of the saddle less that of the reactants apart. It's negative where the saddle lies below the gas's level.", "eV": {"r²SCAN+rVV10": -1.23, "HSE06-D3(BJ)": -1.24, "rev-vdW-DF2": -1.09, "RPBE": 1.27}, "agreement": "The slab's 3 methods with dispersion agree on the sign, and span 0.15 eV, or 12% of r²SCAN+rVV10's value. RPBE, without dispersion, has the opposite sign to r²SCAN+rVV10."}, {"quantity": "reverse barrier", "definition": "The energy of the saddle less that of the path's end.", "eV": {"r²SCAN+rVV10": 0.63, "HSE06-D3(BJ)": 0.67, "rev-vdW-DF2": 0.55, "RPBE": 0.58}, "agreement": "The slab's 3 methods with dispersion span 0.12 eV, or 19% of r²SCAN+rVV10's value.", "zero_point_term_to_add_eV": {"r²SCAN+rVV10": -0.14}}, {"quantity": "largest rise", "definition": "Each method's own largest rise from one state to a later one, between the reactants and the products, among the states that it calculated. In r²SCAN+rVV10 it's from the path's end to the products apart.", "eV": {"r²SCAN+rVV10": 0.94, "HSE06-D3(BJ)": 0.79, "rev-vdW-DF2": 0.83, "RPBE": 1.27}, "agreement": "The slab's 3 methods with dispersion span 0.15 eV, or 16% of r²SCAN+rVV10's value."}, {"quantity": "adsorption energy", "definition": "The energy of the adsorbed complex less that of the reactants apart. It's negative where the gas binds, before it reacts. Only places near the reacting sites were searched.", "eV": {"r²SCAN+rVV10": -1.65, "HSE06-D3(BJ)": -1.72, "rev-vdW-DF2": -1.45, "RPBE": 0.48}, "agreement": "The slab's 3 methods with dispersion agree on the sign, and span 0.27 eV, or 16% of r²SCAN+rVV10's value. RPBE, without dispersion, has the opposite sign to r²SCAN+rVV10."}, {"quantity": "reaction energy", "definition": "The energy of the products apart less that of the reactants apart. It's negative where the step releases energy. The surface after was relaxed from this path's end, and may not be in its lowest form.", "eV": {"r²SCAN+rVV10": -0.93, "HSE06-D3(BJ)": -1.12, "rev-vdW-DF2": -0.8, "RPBE": 0.45}, "agreement": "The slab's 3 methods with dispersion agree on the sign, and span 0.32 eV, or 34% of r²SCAN+rVV10's value. RPBE, without dispersion, has the opposite sign to r²SCAN+rVV10."}, {"quantity": "reaction energy to the lowest product found", "definition": "The same equation's energy, to the lowest product of a separate search over sites and conformers, which a learned potential proposed and DFT relaxed. No path to that product was calculated. This case's series take this value. Its route or site, before it relaxed: at an OH bonded to two Al, with the proton of a neighbour, an OH bonded to two Al. In it O114 is bonded to H135, Al110, Al100 and Ti155; O121 is bonded to Al107, Al100 and Ti155; Ti155 is bonded to O166, O174, O182, O121, O128 and O114.", "eV": {"r²SCAN+rVV10": -1.25, "HSE06-D3(BJ)": -1.42, "rev-vdW-DF2": -1.06, "RPBE": 0.39}, "agreement": "The slab's 3 methods with dispersion agree on the sign, and span 0.36 eV, or 29% of r²SCAN+rVV10's value. RPBE, without dispersion, has the opposite sign to r²SCAN+rVV10."}, {"quantity": "reaction energy before anything leaves", "definition": "The energy of the path's end less that of the reactants apart.", "eV": {"r²SCAN+rVV10": -1.86, "HSE06-D3(BJ)": -1.91, "rev-vdW-DF2": -1.63, "RPBE": 0.69}, "agreement": "The slab's 3 methods with dispersion agree on the sign, and span 0.28 eV, or 15% of r²SCAN+rVV10's value. RPBE, without dispersion, has the opposite sign to r²SCAN+rVV10."}, {"quantity": "desorption energy of what leaves", "definition": "The energy of the products apart less that of the path's end. It includes the surface's relaxation afterwards, and no barrier to it was searched for.", "eV": {"r²SCAN+rVV10": 0.94, "HSE06-D3(BJ)": 0.79, "rev-vdW-DF2": 0.83, "RPBE": -0.24}, "agreement": "The slab's 3 methods with dispersion agree on the sign, and span 0.15 eV, or 16% of r²SCAN+rVV10's value. RPBE, without dispersion, has the opposite sign to r²SCAN+rVV10."}], "rate_constants": {"about": "log₁₀ of rates in s⁻¹ over one saddle at one site, by harmonic transition-state theory. Each takes its method's energies, and r²SCAN+rVV10's quantum vibrations of the atoms that the zero-point terms cover, with those under 50 cm⁻¹ raised to that. The spread is that of the methods with dispersion. It isn't the whole error, since tunnelling, other paths, anharmonic motion and the other atoms' entropy are left out. None is given where a barrier is too low for the theory, or from a molecule that the method binds by under 3kT. They haven't been checked against measurements, and aren't rates of growth or etching.", "tables": [{"of": "From the adsorbed complex over the saddle. The molecule can desorb instead, so this doesn't rank gases by how readily they react. The products lie above this saddle, so the whole step can be far slower.", "rates": [{"celsius": 100, "log10_per_second": {"r²SCAN+rVV10": 8.7, "HSE06-D3(BJ)": 7.9, "rev-vdW-DF2": 9.6, "RPBE": null}, "spread_in_decades": 1.7}, {"celsius": 200, "log10_per_second": {"r²SCAN+rVV10": 9.5, "HSE06-D3(BJ)": 9.0, "rev-vdW-DF2": 10.2, "RPBE": null}, "spread_in_decades": 1.2}, {"celsius": 300, "log10_per_second": {"r²SCAN+rVV10": 10.1, "HSE06-D3(BJ)": 9.6, "rev-vdW-DF2": 10.7, "RPBE": null}, "spread_in_decades": 1.1}, {"celsius": 400, "log10_per_second": {"r²SCAN+rVV10": 10.5, "HSE06-D3(BJ)": 10.1, "rev-vdW-DF2": 11.0, "RPBE": null}, "spread_in_decades": 0.9}]}, {"of": "Backwards from the path's end over the saddle. The molecule can desorb instead, so this doesn't rank gases by how readily they react.", "rates": [{"celsius": 100, "log10_per_second": {"r²SCAN+rVV10": 6.3, "HSE06-D3(BJ)": 5.8, "rev-vdW-DF2": 7.5, "RPBE": null}, "spread_in_decades": 1.7}, {"celsius": 200, "log10_per_second": {"r²SCAN+rVV10": 7.8, "HSE06-D3(BJ)": 7.4, "rev-vdW-DF2": 8.7, "RPBE": null}, "spread_in_decades": 1.3}, {"celsius": 300, "log10_per_second": {"r²SCAN+rVV10": 8.8, "HSE06-D3(BJ)": 8.4, "rev-vdW-DF2": 9.5, "RPBE": null}, "spread_in_decades": 1.1}, {"celsius": 400, "log10_per_second": {"r²SCAN+rVV10": 9.5, "HSE06-D3(BJ)": 9.2, "rev-vdW-DF2": 10.1, "RPBE": null}, "spread_in_decades": 0.9}]}]}, "notes": ["HSE06-D3(BJ)'s exact exchange is on VASP's coarser grid (PRECFOCK = Fast). "], "states": {"about": "All of these are r²SCAN+rVV10's, unless a key names another method. An atom's number is its place in the cell, and a bonded neighbour is any atom within about 1.3 times the sum of the covalent radii, which at a saddle can be a mere contact. Energies count from the surface before the step, with any arriving gas far away. An imaginary wavenumber is from DFT's curvature along a direction that the optimiser's model gave, so its size is roughly a lower limit. Stiff vibrations are the harmonic ones above 1300 cm⁻¹, of the atoms around the reacting bonds alone. A slab's gap and edges are those of the whole thin slab at its k-points, surface states and underside included, so they aren't the material's own. Where a molecule has no bound empty level, its LUMO is a state of its box. The dipole is the whole cell's, and is positive where its positive end is on top. Bader's charges are from VASP's smooth valence density, in basins that critic2 found, and in tests lay up to 0.23 e from those of our DFT code (about 6% of Si's, and 10% of H's). ", "in_order": [{"state": "the surface before the step", "is": "a minimum", "lengths_Å": {"O124–H144": 0.96, "H151–O124": 2.08, "O128–H151": 0.97}, "stiff_vibrations_per_cm": [3584, 3868], "bonded_neighbours_Å": {"O124": "H144 0.96, Al110 1.82, Al103 1.93", "O128": "H151 0.97, Al109 1.82, Al100 1.92", "H144": "O124 0.96", "H151": "O128 0.97"}, "bader_charges_e": {"O124": -1.47, "O128": -1.52, "H144": 0.64, "H151": 0.68}, "gap_eV": {"r²SCAN+rVV10": 4.96, "HSE06-D3(BJ)": 5.6}, "band_edges_from_the_vacuum_eV": {"r²SCAN+rVV10": {"highest_filled": -5.57, "lowest_empty": -0.6}, "HSE06-D3(BJ)": {"highest_filled": -6.36, "lowest_empty": -0.76}}, "dipole_e_Å": 0.85}, {"state": "the arriving gas", "is": "a molecule of TiC₈H₂₀O₄", "lengths_Å": {"Ti155–O166": 1.81}, "stiff_vibrations_per_cm": [1369, 1494, 2973, 3011], "bonded_neighbours_Å": {"Ti155": "O174 1.80, O158 1.80, O182 1.81, O166 1.81", "O166": "C165 1.41, Ti155 1.81"}, "bader_charges_e": {"Ti155": 2.22, "O166": -1.15}, "homo_lumo_gap_eV": {"r²SCAN+rVV10": 4.73, "HSE06-D3(BJ)": 6.0}}, {"state": "the adsorbed complex", "is": "a minimum off the path, the lowest that was found with the gas whole, which may lie at another site", "energy_eV": -1.65, "lengths_Å": {"Ti155–O166": 1.87, "Ti155–O128": 2.26, "O166–H141": 1.73}, "stiff_vibrations_per_cm": [1367, 1483, 2968, 3009, 3446, 3667], "bonded_neighbours_Å": {"O128": "H151 0.98, Al109 1.89, Al100 2.18, Ti155 2.26", "H141": "O121 0.97", "Ti155": "O182 1.79, O174 1.84, O158 1.86, O166 1.87, O128 2.26", "O166": "C165 1.42, Ti155 1.87"}, "bader_charges_e": {"O128": -1.47, "H141": 0.67, "Ti155": 2.28, "O166": -1.19, "sum over the atoms from the gas": -0.01}, "gap_eV": {"r²SCAN+rVV10": 3.27, "HSE06-D3(BJ)": 4.58}, "dipole_e_Å": 1.23}, {"state": "the path's start", "is": "a minimum", "energy_eV": -1.53, "lengths_Å": {"H144–O166": 2.28, "Ti155–O128": 1.99, "O124–H144": 0.96, "H151–O124": 2.03, "Ti155–O166": 1.87, "O128–H151": 1.0}}, {"state": "the saddle", "is": "a saddle", "energy_eV": -1.23, "lengths_Å": {"H144–O166": 1.97, "Ti155–O128": 1.92, "O124–H144": 0.98, "H151–O124": 1.25, "Ti155–O166": 1.9, "O128–H151": 1.27}, "angles_deg": {"O124–H144–O166": 140, "Ti155–O166–H144": 99, "O166–Ti155–O128": 106, "H151–O128–Ti155": 100}, "imaginary_wavenumber_per_cm": 1020, "stiff_vibrations_per_cm": [1313, 1361, 1494, 1658, 2945, 2977, 3534], "bonded_neighbours_Å": {"O124": "H144 0.98, H151 1.25, Al110 1.88, Al103 2.11", "O128": "Ti155 1.92, Al109 1.92, Al100 2.12", "H144": "O124 0.98", "H151": "O124 1.25", "Ti155": "O174 1.88, O166 1.90, O182 1.90, O158 1.91, O128 1.92", "O166": "C165 1.41, Ti155 1.90"}, "bader_charges_e": {"O124": -1.45, "O128": -1.4, "H144": 0.68, "H151": 0.64, "Ti155": 2.27, "O166": -1.18}, "gap_eV": {"r²SCAN+rVV10": 3.98, "HSE06-D3(BJ)": 5.26}, "dipole_e_Å": 0.72}, {"state": "the path's end", "is": "a minimum", "energy_eV": -1.86, "lengths_Å": {"H144–O166": 1.03, "Ti155–O128": 1.78, "O124–H144": 1.51, "H151–O124": 0.98, "Ti155–O166": 2.17, "O128–H151": 2.29}, "stiff_vibrations_per_cm": [1370, 1486, 1594, 2566, 3009, 3064, 3438], "bonded_neighbours_Å": {"O124": "H151 0.98, Al110 1.85, Al103 1.95", "O128": "Ti155 1.78, Al109 1.86, Al100 2.07", "H144": "O166 1.03", "H151": "O124 0.98", "Ti155": "O128 1.78, O174 1.86, O182 1.89, O158 1.89, O166 2.17", "O166": "H144 1.03, C165 1.44, Ti155 2.17"}, "bader_charges_e": {"O124": -1.49, "O128": -1.33, "H144": 0.68, "H151": 0.68, "Ti155": 2.26, "O166": -1.26}, "gap_eV": {"r²SCAN+rVV10": 3.75, "HSE06-D3(BJ)": 5.06}, "dipole_e_Å": 1.01}, {"state": "the surface after the step", "is": "a minimum", "lengths_Å": {"Ti155–O128": 1.82, "H151–O124": 0.97, "O128–H151": 2.26}, "stiff_vibrations_per_cm": [3618], "bonded_neighbours_Å": {"O124": "H151 0.97, Al110 1.81, Al103 1.90", "O128": "Ti155 1.82, Al109 1.83, Al100 1.95", "H151": "O124 0.97", "Ti155": "O182 1.81, O128 1.82, O158 1.84, O174 1.85"}, "bader_charges_e": {"O124": -1.52, "O128": -1.38, "H151": 0.67, "Ti155": 2.25}, "gap_eV": {"r²SCAN+rVV10": 3.86, "HSE06-D3(BJ)": 5.15}, "band_edges_from_the_vacuum_eV": {"r²SCAN+rVV10": {"highest_filled": -5.65, "lowest_empty": -1.78}, "HSE06-D3(BJ)": {"highest_filled": -6.42, "lowest_empty": -1.27}}, "dipole_e_Å": 0.79}, {"state": "the leaving gas", "is": "a molecule of C₂H₆O", "lengths_Å": {"H144–O166": 0.96}, "stiff_vibrations_per_cm": [1427, 1511, 2966, 2997, 3794], "bonded_neighbours_Å": {"H144": "O166 0.96", "O166": "H144 0.96, C165 1.43"}, "bader_charges_e": {"H144": 0.61, "O166": -1.17}, "homo_lumo_gap_eV": {"r²SCAN+rVV10": 6.3, "HSE06-D3(BJ)": 6.94}}]}, "structures": {"about": "Positions in Å of the reacting groups and the atoms that hold them, with the vacuum along +z. The slab is periodic in its plane, so two bonded atoms may be printed a cell apart. The minima and saddles are r²SCAN+rVV10's.", "the path's start": "Al100 1.73 5.20 11.33; Al103 5.40 8.29 11.40; Al109 3.61 3.09 11.69; Al110 2.69 7.79 11.74; O124 4.23 7.31 12.55; O128 3.33 4.66 12.75; H144 4.39 7.35 13.50; H151 4.07 5.29 12.53; Ti155 3.34 4.65 14.74; C156 -0.65 4.28 15.64; C157 0.64 4.97 16.04; O158 1.50 5.14 14.93; H159 -1.31 4.16 16.51; H160 -1.18 4.87 14.88; H161 -0.43 3.28 15.24; H162 0.41 5.96 16.47; H163 1.15 4.38 16.81; C164 3.79 8.68 15.92; C165 3.04 7.36 16.03; O166 3.79 6.32 15.44; H167 3.26 9.46 16.48; H168 3.84 9.00 14.88; H169 4.80 8.58 16.33; H170 2.86 7.12 17.09; H171 2.06 7.45 15.54; C172 2.97 0.63 15.89; C173 3.54 2.01 16.19; O174 2.86 3.00 15.46; H175 3.23 0.32 14.87; H176 1.89 0.63 16.03; H177 3.40 -0.11 16.57; H178 3.45 2.23 17.27; H179 4.62 2.03 15.94; C180 7.32 5.11 15.63; C181 6.03 4.47 16.09; O182 5.16 4.21 15.01; H183 7.84 4.46 14.93; H184 7.98 5.30 16.49; H185 7.11 6.07 15.14; H186 6.24 3.52 16.62; H187 5.52 5.13 16.80", "the saddle": "Al100 1.73 5.19 11.35; Al103 5.42 8.27 11.34; Al109 3.61 3.16 11.71; Al110 2.64 7.79 11.70; O124 4.16 7.10 12.57; O128 3.31 4.78 12.71; H144 4.28 7.24 13.53; H151 3.90 5.88 12.55; Ti155 3.34 4.67 14.63; C156 -0.62 4.18 15.67; C157 0.70 4.82 16.07; O158 1.51 5.08 14.94; H159 -1.25 4.02 16.54; H160 -1.15 4.83 14.97; H161 -0.43 3.21 15.19; H162 0.52 5.76 16.61; H163 1.24 4.14 16.75; C164 3.67 8.73 15.91; C165 2.98 7.38 15.94; O166 3.74 6.43 15.24; H167 3.12 9.46 16.51; H168 3.72 9.12 14.89; H169 4.69 8.65 16.31; H170 2.85 7.05 16.98; H171 1.97 7.47 15.50; C172 3.12 0.63 15.93; C173 3.71 2.03 16.03; O174 2.96 2.94 15.27; H175 3.24 0.25 14.91; H176 2.06 0.65 16.19; H177 3.63 -0.05 16.60; H178 3.72 2.35 17.09; H179 4.76 2.02 15.69; C180 7.35 5.17 15.64; C181 5.99 4.64 16.08; O182 5.19 4.32 14.97; H183 7.85 4.44 15.00; H184 7.98 5.37 16.52; H185 7.22 6.11 15.09; H186 6.13 3.74 16.70; H187 5.48 5.39 16.69", "the path's end": "Al100 1.75 5.17 11.38; Al103 5.41 8.31 11.37; Al109 3.58 3.11 11.72; Al110 2.69 7.77 11.71; O124 4.26 7.31 12.58; O128 3.17 4.58 12.77; H144 4.04 7.10 14.05; H151 4.55 6.38 12.44; Ti155 3.26 4.63 14.55; C156 -0.56 4.24 15.70; C157 0.72 4.93 16.15; O158 1.54 5.23 15.05; H159 -1.21 4.05 16.56; H160 -1.10 4.87 14.99; H161 -0.32 3.28 15.23; H162 0.48 5.86 16.69; H163 1.26 4.27 16.85; C164 3.74 8.94 15.87; C165 2.97 7.66 15.67; O166 3.76 6.70 14.96; H167 3.17 9.63 16.50; H168 3.91 9.44 14.91; H169 4.70 8.75 16.35; H170 2.71 7.20 16.63; H171 2.03 7.85 15.13; C172 3.04 0.62 15.87; C173 3.56 2.04 16.04; O174 2.88 2.91 15.17; H175 3.30 0.24 14.88; H176 1.96 0.59 16.01; H177 3.50 -0.04 16.62; H178 3.41 2.37 17.08; H179 4.64 2.08 15.84; C180 7.17 5.40 15.70; C181 5.83 4.82 16.14; O182 5.08 4.41 15.02; H183 7.72 4.66 15.11; H184 7.77 5.67 16.57; H185 7.01 6.29 15.09; H186 5.99 3.95 16.80; H187 5.28 5.57 16.71"}, "run_times": ["search for the step's paths with the learned potential PET-MAD and D3(BJ) (187 atoms): 10,536 s on 16 vCPUs (AMD EPYC).", "first guesses at the step's saddles with the learned potential PET-MAD and D3(BJ) (187 atoms): 1,014 s on 16 vCPUs (AMD EPYC).", "searches for saddles and their ends with a learned potential, and not DFT, 3 runs (187 atoms): 42 to 460 s each on one shared H100.", "turning groups about their bonds, with no energies: 6 s on 4 vCPUs (AMD EPYC).", "relaxations with a learned potential, and not DFT, 2 runs (178 to 187 atoms): 69 to 80 s each on one shared H100.", "checks of the proposed structures with the learned potential PET-MAD and D3(BJ), 2 runs (187 atoms): 85 to 978 s each on 8 vCPUs (AMD EPYC, Intel Xeon).", "r²SCAN+rVV10 relaxation in VASP, with the learned potential PET-MAD choosing the steps, 13 runs (154 to 187 atoms): 614 to 1,520 s each on 32 vCPUs (AMD EPYC, Intel Xeon).", "r²SCAN+rVV10 single point in VASP, after a rough start in RPBE, 16 runs (154 to 187 atoms): 422 to 1,633 s each on 32 vCPUs (AMD EPYC, Intel Xeon).", "r²SCAN+rVV10 relaxation of a molecule in VASP, with the learned potential PET-MAD choosing the steps, 3 runs (9 to 33 atoms): 114 to 4,334 s each on 8 vCPUs (AMD EPYC, Intel Xeon).", "r²SCAN+rVV10 single point of a molecule in VASP, after a rough start in RPBE, 3 runs (9 to 33 atoms): 102 to 264 s each on 8 vCPUs (AMD EPYC, Intel Xeon).", "r²SCAN+rVV10 search for saddles and their ends in VASP, with the learned potential PET-MAD choosing the steps (187 atoms): 19,241 s on 32 vCPUs (AMD EPYC).", "search for the lowest product with the learned potential PET-MAD and D3(BJ) (187 atoms): 1,309 s on 16 vCPUs (AMD EPYC).", "relaxations with the learned potential PET-MAD and D3(BJ) (178 atoms): 257 s on 16 vCPUs (Intel Xeon).", "rev-vdW-DF2 single point in VASP, after a rough start in RPBE, 6 runs (154 to 187 atoms): 317 to 1,740 s each on 16 vCPUs (AMD EPYC, Intel Xeon).", "RPBE single point in VASP, after a rough start in RPBE, 6 runs (154 to 187 atoms): 256 to 899 s each on 16 vCPUs (AMD EPYC, Intel Xeon).", "HSE06-D3(BJ) single point in VASP, after a rough start in RPBE, 6 runs (154 to 187 atoms): 426 to 18,116 s each on 32 vCPUs (AMD EPYC, Intel Xeon).", "rev-vdW-DF2 single point of a molecule in VASP, after a rough start in RPBE, 2 runs (9 to 33 atoms): 52 to 172 s each on 8 vCPUs (Intel Xeon).", "RPBE single point of a molecule in VASP, after a rough start in RPBE, 2 runs (9 to 33 atoms): 25 to 138 s each on 8 vCPUs (AMD EPYC, Intel Xeon).", "HSE06-D3(BJ) single point of a molecule in VASP, after a rough start in RPBE, 2 runs (9 to 33 atoms): 37 to 204 s each on 8 vCPUs (AMD EPYC, Intel Xeon).", "r²SCAN+rVV10 force constants by finite differences in VASP, 5 runs (154 to 187 atoms): 5,951 to 14,433 s each on 32 vCPUs (AMD EPYC, Intel Xeon).", "r²SCAN+rVV10 force constants by finite differences in VASP, 2 runs (9 to 33 atoms): 1,096 to 5,307 s each on 8 vCPUs (Intel Xeon)."]}